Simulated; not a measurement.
{"material": "amorphous Sb₅₁Ge₁₂Se₃₇", "family": "selector and phase-change alloys", "design": {"base": "Sb", "second": "Se", "second_percent": 37, "third": "Ge", "third_percent": 12, "fourth": null, "fourth_percent": 0}, "nominal_atomic_percent": {"Ge": 12.0, "Sb": 51.0, "Se": 37.0}, "method": "One cell of this glass, which learned potentials quenched from the melt and DFT then relaxed. One cell's values scatter about the glass's. The melts were cooled under a load, which was chosen to bring six trial glasses near their measured densities. So fast a quench leaves more disorder than a real glass has, and the composition may really crystallise or unmix. The cells were relaxed in r²SCAN+rVV10 at one k-point, without spin, first by VASP and then more tightly by our DFT code, which moved this cell's atoms by up to 0.63 Å. The density, the neighbours, the spectrum and HSE06's levels are our DFT code's, of the cells as it left them. The moduli, the formation energy and any dielectric constant are VASP's, of the cells as VASP had left them. A cell counts as relaxed if no force is over 0.15 eV/Å. A learned potential proposes how the ions follow a strain or a field, and directions in which it slides are pinned. That can leave one cell's modulus a fifth too high. The moduli are Voigt's averages, an upper bound. Neighbours are counted within 0.4 Å of the sum of their covalent radii but not across four-membered rings, and their means are over the atoms. The mean bond length averages each kind of bond's median. The formation energy is from the elements' crystals and molecules, whose runs had their own cutoff and k-meshes, with no correction. The electrons' responses are plain r²SCAN's. The spectrum is our DFT code's, of independent electrons on a 2×2×2 mesh, with the empty bands raised by HSE06's shift. Tauc's line is fitted where α is 100,000 to 400,000 per cm. The index is at 1550 nm, from that spectrum alone. The index leaves out the defects' absorption, below the Tauc gap or under 0.25 eV in r²SCAN. A nearly gapless cell's index can be a fifth from the others'. In plain r²SCAN this cell's gap is 0.37 eV at Γ, but 0.10 eV on the spectrum's mesh, so a gap at Γ overstates its band gap.", "check_against_measurements": {"summary": "Against measurements on chalcogenide films and glasses, this method's mean error, and its root-mean-square error in a change, were: density 3% low and 4% (32 cases, and 1 with no value); Young's modulus 14% low and 20% (32 cases); index 7% high and 11% (18 cases); dielectric constant κ 4% high and 24% (8 cases, and 2 with no value); Tauc gap 22% low and 29% (27 cases). Over amorphous materials of all sorts, they were 1% high and 2% for 50 bond lengths, and 1% high and 13% for 53 coordination numbers. Between like materials the Tauc gap did no better than predicting no change. There were too few cases to judge dielectric constant κ. No formation energy or thermal conductivity was compared. The check didn't have our DFT code's relaxation, spectra and levels, so the errors with those are untested.", "properties": {"density": {"bar": "met", "least_change_taken_as_resolved": "10%"}, "Young's modulus": {"bar": "missed, with an error in a change of 20%, against a bar of 13% and 44% for predicting no change", "least_change_taken_as_resolved": "22%"}, "refractive index": {"bar": "missed, with an error in a change of 11%, against a bar of 3.5% and 22% for predicting no change", "least_change_taken_as_resolved": "13%"}, "mean bond length": {"bar": "missed, with an error in a change of 2.7% among films, against a bar of 2% and 22% for predicting no change", "least_change_taken_as_resolved": "4%"}, "mean coordination number": {"bar": "missed, with an error in a change of 13% (15% among films), against a bar of 10% and 69% for predicting no change", "least_change_taken_as_resolved": "17%"}}, "failed": {"Tauc gap, between like materials": "an error in a change of 29%, against a bar of 9% and 24% for predicting no change"}}, "atoms_in_the_cell": {"Ge": 12, "Sb": 52, "Se": 38}, "density_g_per_cm3": 5.638, "youngs_modulus_gpa": null, "mean_coordination": 2.863, "mean_bond_length_angstrom": 2.7, "formation_energy_ev_per_atom": -0.052, "refractive_index": 4.627, "tauc_gap_ev": 0.509, "bulk_modulus_gpa": null, "shear_modulus_gpa": null, "hse06_gap_between_levels_at_gamma_ev": 0.549, "failures": ["It gave no response to a field. As VASP had left it, its gap in r²SCAN is under 0.25 eV, which is too narrow for a finite field."], "structure_from_the_learned_potential": {"cubic_cell_side_angstrom": 14.401, "positions_angstrom": {"Ge": [[11.873, 13.425, 11.72], [8.602, 2.62, 7.267], [5.749, 0.202, 0.326], [6.937, 4.702, 2.612], [2.351, 8.457, 1.516], [2.549, 12.351, 6.146], [5.241, 6.487, 3.018], [2.438, 0.531, 12.707], [7.441, 6.237, 6.193], [2.416, 8.824, 10.334], [1.822, 3.054, 0.555], [7.825, 1.299, 3.709]], "Sb": [[11.428, 8.562, 9.542], [4.674, 9.527, 11.679], [3.635, 10.56, 4.499], [1.089, 10.024, 3.304], [1.015, 11.523, 12.606], [0.535, 5.198, 8.63], [5.25, 1.54, 10.477], [1.498, 13.675, 10.589], [9.098, 2.353, 11.003], [7.579, 11.44, 13.582], [10.684, 5.904, 8.699], [10.04, 9.403, 4.308], [0.929, 4.924, 4.174], [5.389, 3.576, 0.706], [5.318, 0.69, 6.229], [10.182, 9.704, 12.053], [10.132, 6.56, 2.2], [10.467, 13.323, 4.124], [0.395, 12.013, 7.72], [13.314, 13.735, 4.269], [12.682, 4.687, 10.358], [8.942, 4.797, 4.423], [13.3, 3.935, 6.229], [13.929, 5.988, 0.721], [12.943, 9.452, 1.084], [5.644, 8.364, 9.207], [13.708, 8.061, 7.161], [8.587, 9.526, 1.08], [11.719, 6.31, 5.986], [12.787, 2.059, 13.818], [7.918, 6.785, 10.338], [10.444, 11.472, 6.329], [7.182, 10.181, 7.37], [9.493, 2.497, 0.884], [4.369, 5.655, 9.35], [13.224, 10.706, 5.683], [4.443, 6.958, 13.085], [9.255, 13.967, 11.942], [12.603, 2.273, 3.893], [13.302, 0.01, 7.088], [5.423, 7.807, 5.337], [11.498, 7.543, 13.788], [4.352, 13.087, 10.26], [11.735, 4.157, 1.81], [3.571, 12.791, 2.666], [6.101, 7.903, 0.913], [1.42, 2.419, 9.238], [13.222, 7.33, 11.411], [1.977, 6.257, 10.934], [9.525, 13.218, 9.076], [2.865, 5.911, 2.006], [3.18, 6.604, 6.727]], "Se": [[7.963, 8.478, 12.454], [4.509, 12.7, 7.565], [3.033, 4.221, 5.505], [6.742, 13.636, 4.646], [8.047, 11.109, 9.643], [10.901, 10.877, 2.165], [6.503, 2.934, 5.012], [2.61, 14.253, 4.642], [10.565, 3.537, 12.91], [0.755, 2.557, 2.919], [7.124, 0.8, 8.262], [4.234, 13.378, 13.335], [4.21, 9.821, 0.848], [2.987, 9.295, 8.073], [1.007, 1.54, 6.82], [13.14, 1.022, 11.392], [0.342, 10.02, 10.612], [8.07, 5.682, 0.619], [11.92, 12.154, 9.728], [7.282, 13.088, 1.214], [10.824, 0.336, 0.624], [13.005, 12.14, 13.433], [12.911, 7.635, 2.965], [9.902, 1.295, 5.221], [8.834, 8.137, 6.953], [0.957, 8.234, 14.011], [7.667, 10.093, 3.512], [1.0, 0.685, 0.18], [3.916, 2.704, 8.526], [0.245, 4.131, 13.238], [6.897, 1.971, 13.601], [3.339, 2.634, 12.217], [10.568, 2.189, 8.923], [6.029, 5.364, 11.641], [7.155, 4.855, 8.16], [1.18, 7.614, 5.304], [4.539, 1.44, 1.955], [1.234, 12.097, 1.712]]}}, "structure_relaxed_by_dft": {"cubic_cell_side_angstrom": 14.431, "positions_angstrom": {"Ge": [[11.978, 13.369, 11.841], [8.321, 2.85, 7.204], [5.699, 0.365, 0.452], [7.112, 4.601, 2.507], [2.542, 8.493, 1.528], [2.52, 12.521, 6.243], [5.482, 6.509, 2.781], [2.544, 0.569, 12.652], [7.57, 6.48, 6.099], [2.171, 8.831, 10.39], [1.785, 2.91, 0.787], [7.769, 1.28, 3.848]], "Sb": [[11.663, 8.487, 9.236], [4.513, 9.627, 11.545], [3.884, 10.823, 4.711], [1.41, 9.955, 3.563], [1.156, 11.652, 12.737], [0.58, 5.114, 8.677], [5.242, 1.69, 10.454], [1.652, 13.636, 10.571], [9.075, 2.395, 11.255], [7.618, 11.815, 13.665], [10.66, 5.86, 8.608], [10.277, 9.359, 4.417], [0.401, 4.421, 4.086], [5.29, 3.748, 0.688], [5.233, 0.751, 6.297], [10.578, 9.564, 11.71], [10.157, 6.675, 2.186], [10.223, 13.146, 4.028], [0.298, 11.944, 7.616], [12.987, 14.065, 4.279], [12.651, 4.547, 10.214], [9.342, 5.117, 4.577], [13.086, 3.617, 6.289], [13.917, 5.835, 0.528], [13.21, 9.32, 0.734], [5.495, 8.471, 9.126], [14.41, 8.107, 7.091], [9.034, 9.862, 1.036], [11.786, 6.195, 6.005], [12.966, 1.84, 13.853], [7.787, 7.046, 10.226], [10.361, 11.498, 6.37], [7.617, 10.722, 6.893], [9.663, 2.725, 0.904], [4.381, 5.785, 9.469], [13.618, 10.385, 5.461], [4.53, 7.173, 13.157], [9.388, 13.946, 12.241], [11.543, 2.161, 4.318], [13.076, 14.264, 7.179], [5.386, 7.666, 5.154], [11.689, 7.311, 13.657], [4.505, 13.199, 10.304], [11.931, 4.389, 2.015], [3.433, 12.944, 2.809], [6.32, 8.158, 0.804], [1.389, 2.381, 9.42], [13.319, 7.153, 11.255], [1.876, 6.242, 11.055], [9.497, 13.293, 9.243], [2.921, 6.033, 2.274], [3.362, 5.937, 6.359]], "Se": [[8.252, 8.64, 12.298], [4.501, 12.722, 7.7], [2.779, 3.725, 5.124], [6.588, 13.645, 4.696], [7.866, 11.247, 9.435], [11.157, 11.01, 2.407], [6.488, 2.961, 5.193], [2.437, 14.4, 4.741], [10.743, 3.523, 13.003], [0.309, 2.22, 2.71], [7.078, 0.892, 8.243], [4.309, 13.495, 13.439], [4.35, 9.964, 1.028], [2.36, 9.129, 8.021], [0.818, 1.318, 7.067], [13.134, 0.957, 11.392], [0.169, 10.107, 10.899], [8.219, 5.783, 0.577], [11.838, 12.117, 9.842], [7.119, 13.14, 1.377], [10.555, 0.352, 0.57], [13.172, 12.296, 13.599], [13.339, 7.769, 2.776], [9.607, 0.972, 5.7], [8.878, 8.347, 7.006], [1.161, 8.626, 14.031], [7.869, 9.959, 3.399], [1.124, 0.57, 0.116], [3.791, 2.584, 8.46], [0.174, 3.877, 13.231], [6.882, 2.071, 13.742], [3.382, 2.705, 12.194], [10.371, 2.188, 9.137], [6.078, 5.582, 11.733], [6.943, 5.107, 8.005], [1.51, 7.218, 5.036], [4.503, 1.618, 2.07], [1.093, 12.034, 2.021]]}}, "structure_as_vasp_had_left_it": {"cubic_cell_side_angstrom": 14.419, "positions_angstrom": {"Ge": [[11.916, 13.358, 11.833], [8.428, 2.822, 7.196], [5.666, 0.375, 0.377], [7.116, 4.562, 2.432], [2.546, 8.425, 1.55], [2.572, 12.511, 6.262], [5.558, 6.51, 2.862], [2.444, 0.559, 12.642], [7.625, 6.438, 6.182], [2.187, 8.797, 10.412], [1.701, 2.97, 0.697], [7.724, 1.393, 3.657]], "Sb": [[11.699, 8.466, 9.311], [4.54, 9.603, 11.546], [3.905, 10.781, 4.725], [1.423, 9.981, 3.55], [1.114, 11.593, 12.722], [0.575, 5.091, 8.675], [5.196, 1.706, 10.43], [1.603, 13.583, 10.553], [9.051, 2.429, 11.101], [7.629, 11.743, 13.553], [10.664, 5.847, 8.631], [10.211, 9.39, 4.389], [0.558, 4.527, 4.112], [5.183, 3.808, 0.643], [5.32, 0.774, 6.248], [10.547, 9.584, 11.784], [10.072, 6.782, 2.168], [10.209, 13.216, 4.096], [0.341, 11.922, 7.655], [13.083, 13.728, 4.347], [12.64, 4.506, 10.233], [9.389, 5.14, 4.581], [13.174, 3.62, 6.241], [13.806, 5.816, 0.851], [13.203, 9.374, 0.881], [5.511, 8.385, 9.143], [14.418, 8.096, 7.16], [8.949, 9.823, 1.029], [11.8, 6.181, 6.014], [12.833, 1.92, 13.822], [7.804, 6.96, 10.265], [10.315, 11.514, 6.401], [7.577, 10.667, 6.939], [9.393, 2.724, 0.741], [4.404, 5.697, 9.516], [13.614, 10.379, 5.482], [4.517, 7.152, 13.171], [9.321, 13.985, 12.166], [12.077, 2.037, 4.032], [13.066, 14.232, 7.202], [5.467, 7.687, 5.234], [11.679, 7.403, 13.747], [4.486, 13.177, 10.318], [11.594, 4.319, 2.009], [3.561, 12.939, 2.829], [6.295, 8.148, 0.826], [1.381, 2.335, 9.392], [13.318, 7.1, 11.341], [1.871, 6.209, 11.074], [9.497, 13.295, 9.175], [3.017, 5.979, 2.341], [3.429, 5.975, 6.435]], "Se": [[8.209, 8.621, 12.298], [4.552, 12.724, 7.701], [2.87, 3.755, 5.191], [6.68, 13.697, 4.614], [7.855, 11.27, 9.462], [11.11, 10.962, 2.351], [6.513, 2.997, 5.13], [2.515, 14.39, 4.751], [10.639, 3.597, 12.907], [0.395, 2.266, 2.803], [7.15, 0.901, 8.232], [4.21, 13.479, 13.422], [4.296, 9.948, 1.001], [2.387, 9.129, 8.042], [0.801, 1.317, 7.01], [13.081, 0.963, 11.389], [0.15, 10.04, 10.89], [8.161, 5.837, 0.519], [11.847, 12.12, 9.825], [7.105, 13.133, 1.264], [10.423, 0.388, 0.475], [13.117, 12.256, 13.592], [13.161, 7.712, 2.893], [9.764, 1.22, 5.332], [8.894, 8.336, 7.104], [1.085, 8.377, 14.103], [7.809, 10.057, 3.411], [1.017, 0.607, 0.113], [3.764, 2.518, 8.386], [0.075, 3.955, 13.274], [6.76, 2.094, 13.579], [3.291, 2.692, 12.13], [10.431, 2.222, 9.003], [6.083, 5.53, 11.807], [6.971, 5.002, 8.048], [1.553, 7.25, 5.115], [4.492, 1.626, 2.015], [1.216, 12.058, 1.997]]}}, "notes_on_the_results": {"why_null": "Values of youngs_modulus_gpa, bulk_modulus_gpa and shear_modulus_gpa that aren't known to be sound are left out."}, "run_times": ["melt and quench on a learned NEP in LAMMPS, and an anneal on PET-MAD-S 1.6, 6 runs (98 to 102 atoms): 891 to 1,330 s each on 4 vCPUs (AMD EPYC).", "r²SCAN+rVV10 relaxation in our DFT code, 6 runs (98 to 102 atoms): 73 to 126 s each on 8 vCPUs (AMD EPYC).", "r²SCAN optical spectrum and HSE06 levels in our DFT code, 6 runs (98 to 102 atoms): 128 to 252 s each on 16 vCPUs (AMD EPYC, Intel Xeon)."]}